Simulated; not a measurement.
{"formula": "Ba3ZnOs2O9", "space_group": "P6_3/mmc", "property": "orbital make-up of the electronic states", "method": {"name": "r²SCAN, with Löwdin's projections of the states", "program": "our DFT code", "known_error": "In our tests on 61 crystals, our DFT code and VASP agreed within 0.05 eV on a centre and 1 point on a share nine times in ten, but another choice of orbitals often changes a share by 10 to 60% of itself, and typically moves a centre by 0.1 eV, or by 0.3 for an early metal's d and 0.7 for a metal's p."}, "notes": ["Our DFT code projects the states on free atoms' orbitals, made orthogonal by Löwdin's method, and our own script averages over energy, so counts and shares are approximate.", "A shell's centre is the mean energy of the middle 80% of its filled states, over all its element's atoms, and its marks are the means around their 10% and 90% points. Its count includes its share of the bonds, so a formally empty shell has one too.", "What a shell has below the lowest energy that is counted, as in the 2s bands of N, O and F, is left out, so its count can be short.", "In our tests against measurement (in arXiv:1505.05245 and arXiv:2007.11150), r²SCAN put the d states of Zn and Cd 1.6 to 3.2 eV too high.", "Energies are from the valence-band top, and states are counted down to −12 eV, or −17 for Ba 5p and Zn 3d. A shell may have gaps between its marks, so its centre is a mean and needn't be a level. Weight in a distant band can pull a mark far out, and the centre too.", "The shares of the highest filled and the lowest empty state are means over any states that are degenerate with them. Those within 0.3 eV can differ, since a flatter band nearby can outweigh that state.", "The rest of the states lies in shells that aren't named, such as most elements' outer s, or in no orbital, as between the atoms. Most metals' empty p shells aren't projected on, so their neighbours' counts and shares take in part of that weight.", "The empty d shell of Ba is projected on for the shares, and not for the counts.", "The d shell of Ba is wide enough to take in part of the neighbours' states, so its weight in the filled states can be too high.", "These states are calculated without spin–orbit coupling, which would split Ba 5p and Os 5d.", "The remaining notes are on the crystal's structure and ground state.", "With spin–orbit coupling a gap in r²SCAN is usually too narrow, so it needn't be nearer the real one than the gap without.", "The magnetic orders were compared without spin–orbit coupling, which is strong on Os, and can change which is lowest.", "r²SCAN can choose the wrong magnetic order, or give one to a crystal that really has none."], "caution": "The crystal's structure or ground state is in some doubt; see the notes after the results.", "values": {"filled_shells": {"Ba 5p": {"electrons_per_atom": 5.9, "centre_eV": -11.78, "lower_mark_eV": -12.1, "upper_mark_eV": -10.5}, "Zn 3d": {"electrons_per_atom": 9.9, "centre_eV": -5.71, "lower_mark_eV": -6.8, "upper_mark_eV": -3.5}, "Os 5d": {"electrons_per_atom": 5.3, "centre_eV": -4.6, "lower_mark_eV": -7.0, "upper_mark_eV": -0.3}, "O 2p": {"electrons_per_atom": 5.1, "centre_eV": -3.6, "lower_mark_eV": -6.6, "upper_mark_eV": -1.4}}, "shares_within_0.3_eV_of_the_valence_band_top_percent": {"O 2p": 48, "Os 5d": 47, "Ba 5d": 3, "the rest": 2}, "shares_within_0.3_eV_of_the_conduction_band_bottom_percent": {"Os 5d": 61, "O 2p": 31, "Ba 5d": 4, "the rest": 3}, "shares_of_the_highest_filled_state_percent": {"O 2p": 52, "Os 5d": 44, "Ba 5d": 2, "the rest": 1}, "shares_of_the_lowest_empty_state_percent": {"Os 5d": 63, "O 2p": 28, "Ba 5d": 6, "the rest": 3}}, "structure": {"cell": {"a": 5.797, "c": 14.104}, "sites": [["Ba", "2b", 0, 0, 0.25], ["Ba", "4f", "1/3", "2/3", 0.0875], ["Zn", "2a", 0, 0, 0], ["Os", "4f", "1/3", "2/3", 0.6598], ["O", "6h", 0.5089, 0.0178, 0.25], ["O", "12k", 0.1732, 0.3464, 0.5849]], "relaxed_in": "r²SCAN", "starting_structure": "a calculated one from the Open Quantum Materials Database"}, "ground_state": {"method": "r²SCAN", "program": "our DFT code", "energy_above_hull_meV_per_atom": 0, "magnetic_order": "antiferromagnetic"}, "notes_on_the_results": {"notes": ["The highest energy at which Ba 5p holds most of the states is −11.48 eV, and the next band begins 4.00 eV above that.", "The remaining notes are on the crystal's structure and ground state.", "The ground state's band edges weren't searched for again with spin–orbit coupling, so its gap with that may be too wide.", "Without a U, the gap in r²SCAN of a compound with moments on an open d shell can be several times too narrow."]}, "run_times": {"this_property": ["Our DFT code, r²SCAN single point with density of states, 2 runs (60 atoms, 45 k-points, 240-point k-mesh for the density of states, spin-polarised): 4.1 to 6.9 min each on 16 vCPUs.", "Of these, the runs added for the analysis of the shells (methods run: r²SCAN) used 66 vCPU-minutes.", "Of these, the runs added for the analysis of the band edges (methods run: r²SCAN) used 1.8 vCPU-hours.", "A calculation may also rest on runs that weren't added for it."]}}